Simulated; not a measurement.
{"formula": "HfRuRhZn", "space_group": "Pmmm", "property": "orbital make-up of the electronic states", "method": {"name": "r²SCAN, with Löwdin's projections of the states", "program": "our DFT code", "known_error": "In our tests on 61 crystals, our DFT code and VASP agreed within 0.05 eV on a centre and 1 point on a share nine times in ten, but another choice of orbitals often changes a share by 10 to 60% of itself, and typically moves a centre by 0.1 eV, or by 0.3 for an early metal's d and 0.7 for a metal's p."}, "notes": ["Our DFT code projects the states on free atoms' orbitals, made orthogonal by Löwdin's method, and our own script averages over energy, so counts and shares are approximate.", "A shell's centre is the mean energy of the middle 80% of its filled states, over all its element's atoms, and its marks are the means around their 10% and 90% points. Its count includes its share of the bonds, so a formally empty shell has one too.", "In our tests against measurement (in arXiv:1505.05245 and arXiv:2007.11150), r²SCAN put the d states of Zn and Cd 1.6 to 3.2 eV too high.", "Energies are from the Fermi level, and states are counted down to −12 eV, or −17 for Hf 5d and Zn 3d. A shell may have gaps between its marks, so its centre is a mean and needn't be a level. Weight in a distant band can pull a mark far out, and the centre too.", "Densities of states are of both spins, and are converged to about 5%, except beside narrow peaks and in dips. Those at the Fermi level are averaged over about 0.1 eV, so beside a steep edge they take in its tail.", "The rest of the states lies in shells that aren't named, such as most elements' outer s, or in no orbital, as between the atoms. Most metals' empty p shells aren't projected on, so their neighbours' counts and shares take in part of that weight.", "These states are calculated without spin–orbit coupling, which would split Hf 5d."], "values": {"filled_shells": {"Hf 5d": {"electrons_per_atom": 3.0, "centre_eV": -2.95, "lower_mark_eV": -5.2, "upper_mark_eV": -0.9}, "Ru 4d": {"electrons_per_atom": 7.6, "centre_eV": -1.98, "lower_mark_eV": -4.2, "upper_mark_eV": -0.5}, "Rh 4d": {"electrons_per_atom": 8.5, "centre_eV": -2.49, "lower_mark_eV": -4.3, "upper_mark_eV": -0.7}, "Zn 3d": {"electrons_per_atom": 9.9, "centre_eV": -6.8, "lower_mark_eV": -7.0, "upper_mark_eV": -6.2}}, "states_at_the_fermi_level_per_eV_per_atom": 0.45, "mean_states_per_eV_per_atom_in_ranges_from_the_fermi_level": {"−1.5 to 0 eV": 1.06, "−0.3 to 0 eV": 0.75, "0 to 0.3 eV": 0.4, "0 to 1.5 eV": 0.22}, "shares_at_the_fermi_level_percent": {"Ru 4d": 40, "Hf 5d": 19, "Rh 4d": 18, "Zn 3d": 1, "the rest": 21}, "states_at_the_fermi_level_per_eV_per_atom_of_its_element": {"Hf 5d": 0.35, "Ru 4d": 0.71, "Rh 4d": 0.33, "Zn 3d": 0.02}}, "structure": {"cell": {"a": 3.309, "b": 4.256, "c": 4.264}, "sites": [["Hf", "1a", 0, 0, 0], ["Ru", "1f", 0.5, 0.5, 0], ["Rh", "1d", 0.5, 0, 0.5], ["Zn", "1g", 0, 0.5, 0.5]], "relaxed_in": "r²SCAN", "starting_structure": "a calculated one from the Alexandria database"}, "ground_state": {"method": "r²SCAN", "program": "our DFT code", "energy_above_hull_meV_per_atom": 48, "magnetic_order": "none"}, "notes_on_the_results": {"notes": ["Within 1.5 eV of the Fermi level the density of states, per eV and atom and averaged over about 0.1 eV, is highest (1.21) at −0.90 eV. Within 1.5 eV of the Fermi level it is lowest (0.096) at +0.95 eV."]}, "run_times": {"this_property": ["Our DFT code, r²SCAN single point with density of states (4 atoms, 704 k-points, 5,120-point k-mesh for the density of states): 96 s on 4 vCPUs (Intel Xeon)."]}}